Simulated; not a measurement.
{"formula": "Cs3ZnSn4", "space_group": "Pmmn", "property": "relaxed structure and formation energy", "method": {"name": "r²SCAN", "program": "dft", "known_error": "On alloys and other crystals with few anions or none in our tests, it missed measured formation enthalpies by 0.05 eV per atom and volumes by 1.5% on average. Its competing phases and elements may have used any of our builds. Put on one zero, their energies agreed within 0.13 meV per atom in nine of ten, but about one magnetic run in fifty ended in another state."}, "notes": ["A learned potential took the relaxation's first steps, and DFT finished it. No distortion of lower symmetry was looked for, except any that an order of spins or orbitals brings, so the crystal may be unstable against one.", "The values with spin–orbit coupling rest on a further run, with no atom moved. All the others leave it out.", "The hull is built from a list of measured and predicted phases of these elements, in the same method. Most of those were relaxed by a learned potential and then loosely by DFT, which in a few left the potential's cell as it was.", "The states at the Fermi level are averaged over about 0.1 eV.", "A label such as Cs1 counts that element's sites, in the structure's order.", "The formation energy is relative to bcc Cs, hcp Zn and grey Sn.", "Our list of phases has no other structure of this formula, so none was compared.", "r²SCAN puts grey tin, the reference for Sn, about 0.1 eV per atom too far below white tin, the metal (against the real difference in Mehl et al., arXiv:2010.07168). So a metal's formation energy can be about 0.1 eV too high for each Sn atom, as our fit to measured intermetallics also finds, with a wide scatter. That changes its energy above the hull only where elemental Sn is a competing phase."], "structure": {"origin_choice": 2, "cell": {"a": 7.618, "b": 14.176, "c": 6.384}, "sites": [["Cs", "2a", 0.25, 0.25, 0.0537], ["Cs", "4e", 0.25, 0.0144, 0.6615], ["Zn", "2b", 0.25, 0.75, 0.8124], ["Sn", "4e", 0.25, 0.6365, 0.1569], ["Sn", "4f", 0.5469, 0.25, 0.5402]], "relaxed_in": "r²SCAN", "before_relaxation": {"source": "a calculated one from the Alexandria database", "space_group": "Pmmn", "origin_choice": 2, "cell": {"a": 7.577, "b": 14.261, "c": 6.472}, "sites": [["Cs", "2a", 0.25, 0.25, 0.0537], ["Cs", "4e", 0.25, 0.0125, 0.6672], ["Zn", "2b", 0.25, 0.75, 0.8127], ["Sn", "4e", 0.25, 0.6371, 0.1627], ["Sn", "4f", 0.539, 0.25, 0.538]]}}, "values": {"formation_energy_eV_per_atom": -0.314, "energy_above_hull_meV_per_atom": 24, "cohesive_energy_eV_per_atom": 2.38, "band_gap_eV": 0.0, "states_at_fermi_level_per_eV_per_atom": 0.33, "unenhanced_sommerfeld_coefficient_mJ_per_K2_per_mol_of_atoms": 0.78, "density_g_per_cm3": 4.52, "volume_Å3_per_atom": 43.09, "magnetic_order": "none", "formation_energy_with_spin_orbit_eV_per_atom": -0.315, "band_gap_with_spin_orbit_eV": 0.0, "states_at_fermi_level_with_spin_orbit_per_eV_per_atom": 0.33, "dimensions_of_bonding": 3, "is_polar": false, "nearest_neighbours_Å": {"Zn–Sn": 2.72, "Cs–Sn": 3.82}, "neighbours": {"Cs1": "8 Sn (2 at 3.84, 2 at 3.98 and 4 at 4.35 Å), 2 Zn at 3.90 Å and 2 Cs at 4.17 Å", "Cs2": "8 Sn at 3.82 to 4.34 Å, 1 Zn at 3.87 Å and 3 Cs (1 at 4.17 and 2 at 4.35 Å)", "Zn": "4 Sn (2 at 2.72 and 2 at 2.73 Å) and 4 Cs (2 at 3.87 and 2 at 3.90 Å)", "Sn1": "1 Zn at 2.72 Å, 3 Sn (2 at 2.95 and 1 at 3.22 Å) and 6 Cs (2 at 3.82 to 3.87 and 4 at 4.34 to 4.35 Å)", "Sn2": "1 Zn at 2.73 Å, 3 Sn (2 at 2.95 and 1 at 3.09 Å) and 6 Cs at 3.84 to 4.25 Å"}, "lowest_mixture_of_other_formulas": [{"formula": "CsSn", "space_group": "P-43n", "share_of_atoms": 0.691, "formation_energy_eV_per_atom": -0.419, "structure_is_from": "the Materials Project"}, {"formula": "Cs4Zn2Sn21", "space_group": "Ama2", "share_of_atoms": 0.199, "formation_energy_eV_per_atom": -0.241, "structure_is_by_analogy": true}, {"formula": "Zn", "share_of_atoms": 0.11}], "energy_above_that_mixture_meV_per_atom": 24}, "notes_on_the_results": {"notes": ["The relaxed crystal is itself among the listed phases, one from Alexandria.", "No moments survive from a start with parallel spins."]}, "run_times": {"relaxation_and_ground_state": ["The learned potential PET-MAD, first guess at the structure, which DFT may not use (16 atoms): 12 s on 4 vCPUs (Intel Xeon).", "r²SCAN single point, 2 runs (16 atoms): 16 s (48 k-points, light settings) and 40 s (18 k-points, spin-polarised) on 4 vCPUs (Intel Xeon).", "r²SCAN single point (16 atoms, 48 k-points, spin-polarised, light settings): 11 s on 16 vCPUs (Intel Xeon).", "r²SCAN relaxation, 2 runs (16 atoms): 42 s (60 k-points, 8 steps) and 43 s (144 k-points, 5 steps) on 16 vCPUs (Intel Xeon).", "r²SCAN single point with band energies (16 atoms, 64 k-points, bands at 102 k-points): 46 s on 16 vCPUs (Intel Xeon).", "r²SCAN single point with density of states (16 atoms, 24 k-points, 192-point k-mesh for the density of states): 25 s on 16 vCPUs (Intel Xeon).", "r²SCAN+SOC single point with density of states (16 atoms, 24 k-points, 192-point k-mesh for the density of states): 52 s on 16 vCPUs (Intel Xeon).", "Together these used 63 vCPU-minutes."]}}